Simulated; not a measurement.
{"formula": "Li4IrTcO6", "space_group": "C2", "property": "refractive index and optical absorption", "method": {"name": "r²SCAN by independent particles, moved to HSE06's gap, without excitons, local fields, phonons or spin–orbit coupling", "program": "dft", "known_error": "We have no test on magnets, and in our tests on 54 other crystals with direct gaps over 1.2 eV, it missed the refractive index measured below the gap by 3% on average."}, "notes": ["Spin–orbit coupling, which is left out, may change the gap and this spectrum.", "The onsets share the error of HSE06's gap. In our one test on a magnet of a 4d or 5d metal HSE06's gap was about 2 eV wider than the measured one, and in 44 magnetic insulators of 3d metals it missed by 0.7 eV on average.", "Coordinates of k are in the reciprocal axes of the conventional cell.", "The remaining notes are on the crystal's structure and ground state.", "r²SCAN can choose the wrong magnetic order, or give one to a crystal that really has none."], "caution": "Some of these results are doubtful; see the notes after them.", "values": {"refractive_index_at_long_wavelengths": 2.46, "electronic_permittivity": 6.06, "refractive_index_at_589_nm": 2.82, "refractive_index_at_589_nm_by_polarisation": {"nearly perpendicular to the ab plane": 2.23, "at 3° from a": 2.57, "along b": 3.5}, "birefringence_at_long_wavelengths": 0.669, "birefringence_at_589_nm": 1.27, "abbe_number": null, "onset_of_direct_absorption_at_1_per_μm_eV": 1.95, "onset_above_band_gap_eV": 0.03, "onset_of_direct_absorption_at_10_per_μm_eV": 2.34, "direct_absorption_at_589_nm_per_μm": 2.2, "efficiency_of_an_ideal_solar_cell_0.5_μm_thick_by_direct_absorption_percent": 22.4}, "structure": {"cell": {"a": 5.195, "b": 8.422, "c": 5.207, "beta": 110.11}, "sites": [["Li", "2a", 0, 0, 0], ["Li", "2a", 0, 0.3278, 0], ["Li", "2a", 0, 0.656, 0], ["Li", "2b", 0, 0.4967, 0.5], ["Ir", "2b", 0, 0.149, 0.5], ["Tc", "2b", 0, 0.8432, 0.5], ["O", "4c", 0.241, 0.6685, 0.7242], ["O", "4c", 0.2468, 0.4915, 0.2367], ["O", "4c", 0.2496, 0.3216, 0.7228]], "relaxed_in": "r²SCAN", "starting_structure": "a calculated one from the Open Quantum Materials Database"}, "ground_state": {"method": "r²SCAN", "program": "dft", "energy_above_hull_meV_per_atom": 9, "magnetic_order": "ferromagnetic", "kind_of_order_is_decided_in_this_method": false}, "notes_on_the_results": {"notes": ["Every transition is moved up by 1.07 eV, which makes the least direct gap 1.93 eV, as in HSE06. That is also its band gap, to within 0.02 eV.", "The transition across r²SCAN's least direct gap, at the zone-boundary point k = (0.5, 0.5, −0.5), is weak: its Kane energy 2|p|²/m is 0.03 eV, as a mean over polarisations. No transition at that point up to 3.0 eV higher has a mean Kane energy of 1 eV.", "Some polarisation reaches 1 per μm at 1.93 eV, and at 2.35 eV all of them do, a spread of 0.41 eV. The first polarisation lies at 42° from a and the last nearly perpendicular to the ab plane, 52° apart.", "Up to 9 eV, the mean ε₂, smoothed by 0.1 eV, has 6 peaks, of which the lowest in energy and the most prominent are 2.7 at 2.4 eV, 5.3 at 3.1 eV, 5.5 at 3.9 eV and 8.9 at 7.8 eV.", "Light of 589 nm lies above the direct gap, so the index there is the real part of a complex one, which we haven't tested and which can change fast with the wavelength. The mean index doesn't rise from 656 nm to 486, where it is 2.73 and 2.48, so it has no Abbe number.", "Sunlight (AM1.5G) offers 16.4 mA/cm² above the band gap of 1.92 eV, of which a film 500 nm thick on a mirror, with no reflection at its front, absorbs 15.0. With only the radiative loss of a perfect absorber with that gap, a film's efficiency would be 22.4%. That is as uncertain as the absorption near the edge.", "The shift exceeds the gap that it corrects, so the strength of the absorption near the edge is uncertain. Where that absorption is strong, the index is uncertain too, even at long wavelengths. In a magnet one shift for all transitions is crude, and those within an ion's own shell, which colour many such crystals, are missing. If p, d or f levels of Ir form a band edge, spin–orbit coupling mixes them, which can brighten a weak or forbidden transition, though not one that parity forbids, and can shrink the spread between polarisations.", "The remaining notes are on the crystal's structure and ground state.", "The magnetic order is undecided, since the lowest states are too close to rank with confidence.", "The gap depends on the order: in r²SCAN and on the same k-points, another state, with opposed spins and no net moment, has a gap that is 0.14 eV wider.", "Without a U, the gap in r²SCAN of a compound with moments on an open d shell can be several times too narrow."]}, "run_times": {"this_property": ["HSE06 single point with band energies (12 atoms, 64 k-points, bands at 2 k-points, spin-polarised): 53 s on 16 vCPUs (Intel Xeon).", "r²SCAN single point with independent-particle optics (12 atoms, 392 k-points, 196-point k-mesh for the optics, 79 bands, k·p interpolation between the k-points, spin-polarised): 51 s on 16 vCPUs (Intel Xeon).", "r²SCAN single point with independent-particle optics (12 atoms, 392 k-points, 1 k-point for the optics, 25 empty bands, spin-polarised): 35 s on 16 vCPUs (AMD EPYC).", "Together these used 37 vCPU-minutes."]}}